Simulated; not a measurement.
{"formula": "TaCoP", "space_group": "Pnma", "property": "phonon-limited electrical resistivity", "method": {"name": "An attempt at harmonic phonons and their coupling to each spin's electrons by linear response in PBEsol, without spin–orbit coupling", "program": "dft", "known_error": "It leaves out magnons and disorder of the spins, and in our tests it gave 0.24 to 0.79 times the measured resistivities of seven magnets that are ordered at 300 K, and Fe's current a polarisation of 21%, against 77% measured in a film (arXiv:2412.20531)."}, "notes": ["It's in PBEsol since we don't run r²SCAN's linear response on magnets.", "The remaining notes are on the crystal's structure and ground state.", "r²SCAN can give a metal moments that are too large, or that the real one lacks, and can choose the wrong order."], "values": {"resistivity_300K_microohm_cm": null}, "structure": {"cell": {"a": 6.073, "b": 3.566, "c": 6.94}, "sites": [["Ta", "4c", 0.0223, 0.25, 0.1717], ["Co", "4c", 0.1439, 0.25, 0.5656], ["P", "4c", 0.2795, 0.25, 0.8796]], "relaxed_in": "r²SCAN", "starting_structure": "a calculated one from the Materials Project"}, "ground_state": {"method": "r²SCAN", "program": "dft", "energy_above_hull_meV_per_atom": 0, "magnetic_order": "ferromagnetic"}, "notes_on_the_results": {"notes": ["No value is given. PBEsol loses its moments, so the response would be of another state than the ground state's. Either state may be the real one."]}, "run_times": {"this_property": ["PBEsol single point, 2 runs (12 atoms): 18 s (60 k-points, spin-polarised) and 30 s (588 k-points) on 4 vCPUs (Intel Xeon).", "PBEsol single point (12 atoms, 588 k-points, spin-polarised): 8 s on 16 vCPUs (AMD EPYC).", "PBEsol relaxation (12 atoms, 270 k-points, 5 steps): 8 s on 16 vCPUs (Intel Xeon).", "Together these used 7.5 vCPU-minutes."]}}